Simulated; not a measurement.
{"formula": "Ta3Te4Se2", "space_group": "P3m1", "property": "electric field gradients and quadrupole couplings", "method": {"name": "r²SCAN+rVV10", "program": "dft", "known_error": "In our tests on 74 crystals, none a known magnet or with a U, 83 quadrupole couplings lay typically 10% from the measured ones, but small ones can be far off, and in four salts with nearly degenerate d orbitals Fe's Mössbauer splittings were mostly 1.6 to 3 times too large."}, "notes": ["The gradients are for atoms at rest. Vzz is the tensor's principal value of largest size. A coupling is the size of eQVzz/h, for the isotope's tabulated quadrupole moment Q (Stone, IAEA, INDC(NDS)-0833, 2021). A site's number counts its element's sites in the structure's order.", "Spin–orbit coupling is left out, which can move the gradients at and beside Ta and Te. In our tests it moved some heavy elements' by next to nothing, and Bi's in Bi₂Se₃ by over half.", "The gradients are those of the magnetic state, whose order, uneven filling of the orbitals or slight distortion can give a site a gradient or an asymmetry that the structure's symmetry forbids. Where it makes a site's atoms differ, the largest is given. An NQR line leaves out the hyperfine field of that order, which would split it.", "The remaining notes are on the crystal's structure and ground state.", "The magnetic orders were compared without spin–orbit coupling, which is strong on Ta, and can change which is lowest.", "r²SCAN+rVV10 can give a metal moments that are too large, or that the real one lacks, and can choose the wrong order."], "caution": "The crystal's structure or ground state is in some doubt; see the notes after the results.", "values": {"sites": {"Ta1": {"Vzz_1e21_V_per_m2": -20.0, "asymmetry": 0.0, "Vzz_axis": "along c", "isotope": "181Ta", "quadrupole_coupling_size_MHz": 1532, "highest_NQR_line_MHz": 328}, "Ta2": {"Vzz_1e21_V_per_m2": -16.9, "asymmetry": 0.0, "Vzz_axis": "along c", "isotope": "181Ta", "quadrupole_coupling_size_MHz": 1295, "highest_NQR_line_MHz": 278}, "Ta3": {"Vzz_1e21_V_per_m2": -20.1, "asymmetry": 0.0, "Vzz_axis": "along c", "isotope": "181Ta", "quadrupole_coupling_size_MHz": 1537, "highest_NQR_line_MHz": 329}, "Te1": {"Vzz_1e21_V_per_m2": -11.4, "asymmetry": 0.0}, "Te2": {"Vzz_1e21_V_per_m2": -10.1, "asymmetry": 0.0}, "Te3": {"Vzz_1e21_V_per_m2": -12.2, "asymmetry": 0.0}, "Te4": {"Vzz_1e21_V_per_m2": -10.1, "asymmetry": 0.0}, "Se1": {"Vzz_1e21_V_per_m2": -8.97, "asymmetry": 0.0}, "Se2": {"Vzz_1e21_V_per_m2": -8.32, "asymmetry": 0.0}}}, "structure": {"cell": {"a": 3.599, "c": 21.289}, "sites": [["Ta", "1a", 0, 0, 0], ["Ta", "1a", 0, 0, 0.3472], ["Ta", "1b", "1/3", "2/3", 0.6654], ["Te", "1a", 0, 0, 0.5784], ["Te", "1a", 0, 0, 0.7524], ["Te", "1b", "1/3", "2/3", 0.0871], ["Te", "1b", "1/3", "2/3", 0.9131], ["Se", "1b", "1/3", "2/3", 0.271], ["Se", "1b", "1/3", "2/3", 0.4234]], "relaxed_in": "r²SCAN+rVV10", "starting_structure": "a calculated one from the Alexandria database"}, "ground_state": {"method": "r²SCAN+rVV10", "program": "dft", "energy_above_hull_meV_per_atom": 50, "magnetic_order": "antiferromagnetic", "kind_of_order_is_decided_in_this_method": false}, "notes_on_the_results": {"notes": ["By Löwdin's projections, Ta1's d orbitals hold 4.09 electrons, and dxy + dx²−y² − (dxz + dyz)/2 − dz² is −0.10, with z along the axis of Vzz; Ta2's d orbitals hold 3.78 electrons, and dxy + dx²−y² − (dxz + dyz)/2 − dz² is −0.02, with z along the axis of Vzz; Ta3's d orbitals hold 4.09 electrons, and dxy + dx²−y² − (dxz + dyz)/2 − dz² is −0.10, with z along the axis of Vzz. These counts move charge from anions to cations, so they compare only between sites with like neighbours, and to about 0.03 electron. A positive imbalance makes Vzz more positive, but uneven p orbitals, which aren't counted, often outweigh it.", "At Te1, Te2, Te3, Te4, Se1 and Se2, a coarser mesh of k-points may change the gradient by up to a quarter, or by 0.04 × 10²¹ V/m² where it is small.", "The remaining notes are on the crystal's structure and ground state.", "Another structure of this formula, one from our own calculations in space group Cm, lies 50 meV per atom below the crystal.", "The magnetic order is undecided, since the lowest states are too close to rank with confidence.", "Spin–orbit coupling takes the ground state's density of states at the Fermi level from 0.41 to 0.70 per eV per atom. So large a change may come from a sharp peak, and is then unreliable."]}, "run_times": {"this_property": ["r²SCAN+rVV10 single point with electric field gradients, 2 runs (18 atoms, spin-polarised): 1.7 min (225 k-points) and 4.0 min (576 k-points) on 16 vCPUs (Intel Xeon).", "r²SCAN+rVV10 single point (18 atoms, 225 k-points, spin-polarised): 3.6 min on 16 vCPUs (Intel Xeon).", "Together these used 2.5 vCPU-hours."]}}